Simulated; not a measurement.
{"formula": "Rb2NaBiF6", "space_group": "Fm-3m", "property": "electronic permittivity and Born charges", "method": {"name": "HSE06 perturbation theory, with the ions held, on the structure from r²SCAN", "program": "dft", "known_error": "In our tests of HSE06 on 19 crystals without moments, the electronic permittivity was typically 2% from the measured one, and at worst 35% too low."}, "notes": ["The indices and the reflectance, at normal incidence, hold well below the gap and above the vibrations, and the polarisability is by Clausius and Mossotti's relation.", "Tensors have x along a and y in the plane of a and b, and a Born tensor is that of the atom at its site's listed position, with a row for each direction of the field.", "The values leave out spin–orbit coupling.", "The remaining notes are on the crystal's structure and ground state.", "Without spin–orbit coupling, the gap in r²SCAN of a compound of Pb, Bi or Po can be far wider than the real one, as it is in PbTe and Bi₂Te₃.", "With spin–orbit coupling a gap in r²SCAN is usually too narrow, so it needn't be nearer the real one than the gap without."], "caution": "Some of these results are doubtful; see the notes after them.", "structure": {"cell": {"a": 8.983}, "sites": [["Rb", "8c", 0.25, 0.25, 0.25], ["Na", "4a", 0, 0, 0], ["Bi", "4b", 0.5, 0.5, 0.5], ["F", "24e", 0.2496, 0, 0]], "relaxed_in": "r²SCAN", "starting_structure": "a measured one from the Crystallography Open Database"}, "values": {"electronic_permittivity": 2.19, "refractive_index": 1.48, "principal_refractive_indices": [1.478, 1.478, 1.478], "birefringence": 0.0, "reflectance_below_the_gap": 0.037, "electronic_polarisability_Å3_per_formula_unit": 12.3, "electronic_permittivity_tensor": [[2.19, 0, 0], [0, 2.19, 0], [0, 0, 2.19]], "born_charges_e": [{"site": "Rb", "mean": 1.22}, {"site": "Na", "mean": 1.23}, {"site": "Bi", "mean": 3.62}, {"site": "F", "mean": -1.21, "tensor": [[-2.01, 0, 0], [0, -0.82, 0], [0, 0, -0.82]]}]}, "ground_state": {"method": "r²SCAN", "program": "dft", "energy_above_hull_meV_per_atom": 16, "magnetic_order": "none"}, "notes_on_the_results": {"notes": ["The structure's stability wasn't tested in HSE06. In r²SCAN a vibration at Γ is imaginary, at 64i cm⁻¹."]}, "run_times": {"this_property": ["HSE06 single point (10 atoms, 16 k-points): 9 s on 16 vCPUs (AMD EPYC).", "HSE06 DFPT permittivity and Born charges with their ground state (10 atoms, 16 k-points, further k-points of its own for the field's response): 23 s on 16 vCPUs (AMD EPYC).", "Together these used 8.5 vCPU-minutes."]}}